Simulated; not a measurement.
{"formula": "Fe", "space_group": "Im-3m", "property": "relaxed structure and ground state", "method": {"name": "r²SCAN", "program": "VASP 6.6.1", "in_general": "The crystal is relaxed with density functional theory in VASP, a plane-wave PAW code, using r²SCAN, a meta-GGA functional, with spin. DFT starts from a learned potential's guess (PET-MAD or PET-OMat) where that lies near the starting structure, and from the starting structure too where the guess goes far. A few collinear magnetic orders are tried wherever a moment survives, and the relaxation keeps the starting symmetry unless such an order lowers it. All this is at 0 K, for perfectly ordered crystals, without zero-point energy, spin–orbit coupling, a Hubbard U or long-range dispersion forces. VASP gives the energies, forces and stresses, and our own optimiser moves the atoms and the cell, with the stress corrected for the finite cutoff.", "caveats": ["In our tests r²SCAN made most magnetic metals' net moments too large, a few by over half. A weak moment can be several times too large, and even a large one may not be real."]}, "notes": ["In our tests r²SCAN made most magnetic metals' net moments too large, a few by over half. A weak moment can be several times too large, and even a large one may not be real."], "values": {"volume_Å3_per_atom": 11.71, "density_g_per_cm3": 7.92, "formation_energy_eV_per_atom": 0.001, "cohesive_energy_eV_per_atom": 4.66, "band_gap_eV": 0.0, "magnetic_order": "ferromagnetic", "net_spin_moment_μB_per_formula_unit": 2.63, "largest_atomic_spin_moment_μB": 2.79}, "structure": {"cell": {"a": 2.861}, "sites": [["Fe", "2a", 0, 0, 0]], "relaxed_in": "r²SCAN", "starting_structure": "a measured one from the Crystallography Open Database", "before_relaxation": {"space_group": "Im-3m", "cell": {"a": 2.865}, "sites": [["Fe", "2a", 0, 0, 0]]}}, "measured": ["Measured at 298 K: a = 2.865 Å (Zhang and Guyot, Physics and Chemistry of Minerals, 1999; COD 9006587). The relaxed volume is 0.4% smaller."], "notes_on_the_results": {"notes": ["Relaxed Fe: space group Im-3m, 1 atom in the primitive cell, 11.71 Å³ per atom, 7.92 g/cm³", "Neighbours: Fe has 14 Fe (8 at 2.48 and 6 at 2.86 Å).", "Formation energy: 0.001 eV per atom, from ferromagnetic bcc Fe (space group Im-3m).", "Magnetism: ferromagnetic, with a net moment of 2.63 μB per formula unit (μ₀M = 2.617 T). The moments within atomic spheres, whose radii are about 0.4 of each atom's shortest bond and so grow with it, are Fe 2.79 μB.", "This is the lowest state found from seven collinear starts. On the structure relaxed from parallel spins, rougher runs with fewer k-points give the states these energies in meV per Fe, by the share of Fe–Fe pairs that are opposed: parallel, 0; 1/4 at 2.48 Å and 1/3 at 2.86 Å, +153; half at 2.48 Å and 1/3 at 2.86 Å, +260; half at 2.48 Å and all at 2.86 Å, +334; half at 2.48 Å and 2/3 at 2.86 Å, +357; all at 2.48 Å and none at 2.86 Å, +742. One opposed order ends in a cell of another shape, which differs from this one by a strain of up to 18%, and lies 321 meV per Fe above this state. That isn't a coupling of the spins, so the list's differences are counted instead. An order that turns over less often, as with two layers up and two down, or unevenly, as with one spin in four, lies closer to parallel spins, at +139 meV per Fe with the full k-points, but isn't counted as the best other state. The list leaves out the state without moments, which lies at +1227.", "Band gap (r²SCAN): none, so it is a metal. The density of states at the Fermi level, averaged over about 0.1 eV, is 0.73 per eV per atom. Its spin polarisation is 65%, in favour of the minority spin."]}, "run_times": {"this_calculation": ["VASP, r²SCAN single point, 9 runs (light settings): from 21 s (1 atom, 16×16×16 k-mesh, spin-polarised) to 6.7 min (4 atoms, 1,024 k-points, spin-polarised) on 4 vCPUs, summing to 17 min.", "The learned potential PET-OMat, finite-difference Hessian to precondition DFT's relaxation, 7 runs: from 9 s to 12 s (both of those: 1 atom) on 4 vCPUs, summing to 71 s.", "VASP, r²SCAN relaxation, 2 runs (1 atom, spin-polarised): 3.6 min (16×16×16 k-mesh, 4 steps) and 3.9 min (21×21×21 k-mesh, 2 steps) on 4 vCPUs (Intel Xeon).", "VASP, r²SCAN relaxation, 5 runs (spin-polarised): from 4.3 min (2 atoms, 2,000 k-points, 3 steps) to 22 min (4 atoms, 2,592 k-points, 3 steps) on 16 vCPUs, summing to 52 min.", "VASP, r²SCAN single point with band energies (1 atom, 21×21×21 k-mesh, bands at 298 k-points, spin-polarised): 66 s on 4 vCPUs (AMD EPYC).", "Together these used 16 vCPU-hours."]}}